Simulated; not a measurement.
{"formula": "Na2MnTe2", "space_group": "Ibam", "property": "band gap", "method": {"name": "HSE06, without phonons or spin–orbit coupling, but for the values that name the coupling", "program": "dft", "known_error": "In our tests on eight chalcogenides of divalent manganese, HSE06 missed the measured gap by 0.3 eV on average, and was about 1 eV too narrow in the one oxide."}, "notes": ["Whether the gap is direct is judged in the zone of the magnetic cell, which is twice as large as the crystal's primitive cell and folds its bands.", "Excitations within a partly filled d shell can absorb light far below this gap.", "That is with the moments along c, and is only an estimate, since a magnet's band edges may be other states in the two methods.", "The remaining notes are on the crystal's structure and ground state.", "r²SCAN+rVV10 can choose the wrong magnetic order, or give one to a crystal that really has none."], "structure": {"cell": {"a": 7.104, "b": 12.727, "c": 6.343}, "sites": [["Na", "8j", 0.1639, 0.3643, 0], ["Mn", "4a", 0, 0, 0.25], ["Te", "8j", 0.2217, 0.1197, 0]], "relaxed_in": "r²SCAN+rVV10", "starting_structure": "a calculated one from the Alexandria database"}, "values": {"band_gap_eV": 2.85, "gap_type": "indirect", "least_direct_gap_eV": 3.02, "band_gap_with_spin_orbit_eV": 2.77}, "ground_state": {"method": "r²SCAN+rVV10", "program": "dft", "energy_above_hull_meV_per_atom": 0, "band_gap_eV": 2.16, "band_gap_with_spin_orbit_eV": 2.09, "magnetic_order": "antiferromagnetic"}, "notes_on_the_results": {"notes": ["The gap with spin–orbit coupling is HSE06's, less the 0.08 eV that the coupling takes from the gap in r²SCAN+rVV10 on this structure."]}, "run_times": {"this_property": ["HSE06 single point with band energies (20 atoms, 15 k-points, bands at 7 k-points, spin-polarised): 61 s on 16 vCPUs (AMD EPYC)."]}}